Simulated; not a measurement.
{"formula": "Sn2ClF3", "space_group": "P2_13", "property": "piezoelectric response", "method": {"name": "r²SCAN, from the Berry phases and stresses of strained cells, the Born charges and the vibrations at Γ, at 0 K", "program": "dft", "known_error": "In our tests of r²SCAN on three crystals like wurtzite, d₃₃ was 2 to 20% from the measured one, and a soft crystal's coefficients, or those whose electrons' and atoms' parts largely cancel, can be much further off."}, "notes": ["The coefficients are the independent ones of one domain, in Voigt's notation, with x along a and y in the plane of a and b. e is for a held strain, and d for a free crystal. Both change sign in the inverted crystal.", "The values leave out spin–orbit coupling.", "The remaining notes are on the crystal's structure and ground state.", "The gap of a halide in r²SCAN is typically 25 to 35% too narrow, by our tests."], "caution": "The crystal's structure or ground state is in some doubt; see the notes after the results.", "structure": {"cell": {"a": 7.828}, "sites": [["Sn", "4a", 0.0994, 0.0994, 0.0994], ["Sn", "4a", 0.4328, 0.4328, 0.4328], ["Cl", "4a", 0.7608, 0.7608, 0.7608], ["F", "12b", 0.1168, 0.1243, 0.3687]], "relaxed_in": "r²SCAN", "starting_structure": "a measured one from the Crystallography Open Database"}, "values": {"largest_longitudinal_e_C_per_m2": 0.45, "largest_longitudinal_d_pC_per_N": 21.7, "largest_shear_d_pC_per_N": 37.5, "size_of_hydrostatic_d_pC_per_N": 0.0, "largest_longitudinal_g_mV_m_per_N": 71.7, "largest_thickness_coupling_k2_percent": 2.0, "largest_shear_thickness_coupling_k2_percent": 4.8, "largest_clamped_film_e31f_C_per_m2": 0.42, "largest_harvesting_figure_GPa": 0.59, "e_C_per_m2": {"e14": -0.39}, "d_pC_per_N": {"d14": -37.5}, "elastic_constants_GPa": {"C11": 30.4, "C12": 16.4, "C44": 10.3}}, "ground_state": {"method": "r²SCAN", "program": "dft", "energy_above_hull_meV_per_atom": 0, "magnetic_order": "none"}, "notes_on_the_results": {"notes": ["The longitudinal e is largest in size along [111], at −0.45 C/m². Of that, +0.05 comes from the electrons with the atoms held, and −0.50 from the atoms' shifts, to which the vibration at 45 cm⁻¹ (89% Sn, by kinetic energy) gives −0.27.", "A plate's most nearly longitudinal thickness vibration has a coupling k² of up to 2.0%, with the plate's normal along [111]. Along it, the static permittivity with the cell held is 32.5, and the stiffness against stretching is 35 GPa. A shear thickness vibration's k² is up to 4.8%, with the normal along (x, y, z) = (0.71, 0.00, 0.71). Its motion is along (x, y, z) = (0.00, 1.00, 0.00), with an e of 0.39 C/m² in size and a stiffness at zero field of 10.3 GPa. The static permittivity along that normal is 32.5.", "In a film that its substrate holds in the plane, the transverse coefficient e₃₁,f, which is the charge on its faces for a stretch in the plane, is up to 0.42 C/m² in size, with the film's normal along (x, y, z) = (0.52, 0.52, 0.68). With that normal, e₃₁,f is +0.42 C/m² for a stretch along (x, y, z) = (0.71, −0.71, 0.00), against +0.35 for one across that. Of the +0.42, −0.04 comes from the electrons with the atoms held, and +0.46 from the atoms' shifts, to which the vibration at 45 cm⁻¹ (89% Sn, by kinetic energy) gives +0.25. The harvesting figure e₃₁,f²/ε is up to 0.59 GPa, with the normal along (x, y, z) = (0.52, 0.52, 0.67), where the film's relative permittivity is 33.2.", "In size, the largest longitudinal d is 21.7 pC/N, along [111]. The largest voltage coefficient g of a plate with electrodes on its faces, which is d over the free crystal's permittivity, both along its normal, is 71.7 mV m/N, along [111]. The largest shear coefficient of any cut is 37.5 pC/N in size, with the field along [001], and the shear in the plane normal to the field. The crystal isn't polar, so an equal pressure on all sides gives no polarisation.", "The remaining notes are on the crystal's structure and ground state.", "The crystal's relaxation began in space group P2_12_12_1 with 24 atoms in the primitive cell, and ended within 0.03 Å of the higher symmetry of space group P2_13.", "Learned potentials relaxed some other structures of this formula and put them higher, and DFT didn't calculate them, so one may still be lower."]}, "run_times": {"this_property": ["r²SCAN DFPT Γ-point phonons, permittivity and Born charges with their ground state (24 atoms, 3×3×3 k-mesh, further k-points of its own for the field's response): 90 s on 16 vCPUs (AMD EPYC).", "r²SCAN single point with Berry-phase polarisation (24 atoms, 4×4×4 k-mesh): 47 s on 4 vCPUs (AMD EPYC).", "r²SCAN single point with Berry-phase polarisation, 6 runs (24 atoms, 4×4×4 k-mesh): 13 to 46 s each on 16 vCPUs, summing to 2.2 min.", "Together these used 62 vCPU-minutes."]}}